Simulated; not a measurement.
{"formula": "C5H8BrCuF2NO2", "space_group": "P2_1/m", "property": "Bader charges", "method": {"name": "r²SCAN+rVV10, with Bader's analysis of the density", "program": "our DFT code", "known_error": "In our tests on over 100 crystals, our DFT code's and VASP's mean charges of an element differed by 0.01 e in the median, and by about 0.3 e at most, in perchlorates, where our DFT code's match a calculation with all the electrons."}, "notes": ["Sites are numbered by element in the order of the structure's list, and are given only where an element's atoms differ by 0.05 e or more.", "A Bader charge is not an oxidation state: in a salt it's usually smaller, and in an alloy it also counts how the atoms share the space.", "Our own script averages the atoms' charges, and gives any maximum of the density on a bond between two like atoms of a non-metal or metalloid to those atoms.", "The remaining notes are on the crystal's structure and ground state.", "r²SCAN binds monovalent Cu in oxides too weakly against divalent Cu and the metal, by about 0.1 eV for each Cu atom in our test against measurement. So it makes Cu₂O unstable against CuO and Cu, though the real one is stable. r²SCAN binds monovalent Cu in halides too weakly against divalent Cu and the metal, by 0.3 to 0.5 eV for each Cu atom in our tests against measurement. So it makes the real CuCl, CuBr and CuI unstable, and halides with less Cu too stable.", "Without a U, the gap in r²SCAN+rVV10 of a compound with moments on an open d shell can be several times too narrow.", "r²SCAN+rVV10 can choose the wrong magnetic order, or give one to a crystal that really has none."], "values": {"mean_charges_e": {"N": -1.32, "H": 0.39, "Cu": 1.31, "C": 0.2, "O": -1.25, "Br": -0.03, "F": -0.76}, "charges_of_unlike_sites_e": {"H1": 0.12, "H2": 0.13, "H3": 0.13, "H4": 0.13, "H5": 0.64, "H6": 0.65, "C1": 0.0, "C2": 0.0, "C3": 0.51, "C4": -0.1, "C5": 0.57}, "mean_basin_volumes_Å3": {"N": 12.3, "H": 3.7, "Cu": 10.7, "C": 10.1, "O": 17.4, "Br": 33.2, "F": 14.5}}, "structure": {"cell": {"a": 7.688, "b": 6.59, "c": 8.457, "beta": 105.67}, "sites": [["N", "2e", 0.136, 0.25, 0.1556], ["H", "2e", 0.308, 0.25, 0.8305], ["H", "2e", 0.3979, 0.25, 0.1391], ["H", "2e", 0.8659, 0.25, 0.1515], ["H", "2e", 0.984, 0.25, 0.6809], ["H", "4f", 0.1749, 0.569, 0.5784], ["H", "4f", 0.3791, 0.5688, 0.5775], ["Cu", "2e", 0.2196, 0.25, 0.4017], ["C", "2e", 0.0259, 0.25, 0.8141], ["C", "2e", 0.2076, 0.25, 0.8983], ["C", "2e", 0.258, 0.25, 0.0681], ["C", "2e", 0.9015, 0.25, 0.9062], ["C", "2e", 0.9594, 0.25, 0.0762], ["O", "4f", 0.2765, 0.0204, 0.5772], ["Br", "2e", 0.6523, 0.25, 0.7992], ["F", "2e", 0.4649, 0.25, 0.403], ["F", "2e", 0.9783, 0.25, 0.4185]], "relaxed_in": "r²SCAN+rVV10", "starting_structure": "a measured one from the Crystallography Open Database"}, "ground_state": {"method": "r²SCAN+rVV10", "program": "our DFT code", "energy_above_hull_meV_per_atom": 209, "magnetic_order": "antiferromagnetic"}, "notes_on_the_results": {"notes": ["The basins leave out 3% of the cell, where the density is under 0.001 electrons per bohr³."]}, "run_times": {"this_property": ["Our DFT code, r²SCAN+rVV10 single point with Bader charges (40 atoms, 100 k-points, spin-polarised): 87 s on 16 vCPUs (AMD EPYC)."]}}